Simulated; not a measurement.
{"formula": "In5GaF8", "space_group": "I-4", "property": "refractive index and optical absorption", "method": {"name": "r²SCAN by independent particles, moved to HSE06's gap, without excitons, local fields, phonons or spin–orbit coupling", "program": "dft", "known_error": "In our tests on 54 crystals with direct gaps over 1.2 eV, it missed the refractive index measured below the gap by 3% on average, while Abbe numbers were about a quarter too high, and absorption near the edge was often only half the measured."}, "notes": ["The onsets share the error of HSE06's gap. In our tests on 31 oxides and halides of Zn, Cd, Ga, In, Ge, Sn or Sb, HSE06's gap was nearly always narrower than the measured one, by 0.55 eV on average.", "Coordinates of k are in the reciprocal axes of the conventional cell.", "The remaining notes are on the crystal's structure and ground state.", "The gap of a halide in r²SCAN is typically 25 to 35% too narrow, by our tests."], "values": {"refractive_index_at_long_wavelengths": 2.11, "electronic_permittivity": 4.44, "refractive_index_at_589_nm": 2.3, "refractive_index_at_589_nm_by_polarisation": {"across c": 2.3, "along c": 2.29}, "birefringence_at_long_wavelengths": 0.006, "birefringence_at_589_nm": 0.013, "abbe_number": 6.9, "onset_of_direct_absorption_at_1_per_μm_eV": 3.17, "onset_above_band_gap_eV": 0.06, "onset_of_direct_absorption_at_10_per_μm_eV": 3.25, "direct_absorption_at_589_nm_per_μm": 0, "efficiency_of_an_ideal_solar_cell_0.5_μm_thick_by_direct_absorption_percent": 2.9}, "structure": {"cell": {"a": 7.323, "c": 10.393}, "sites": [["In", "2a", 0, 0, 0], ["In", "8g", 0.0167, 0.2429, 0.6229], ["Ga", "2c", 0, 0.5, 0.25], ["F", "8g", 0.0144, 0.3103, 0.8444], ["F", "8g", 0.0713, 0.313, 0.1532]], "relaxed_in": "r²SCAN", "starting_structure": "a calculated one from the Alexandria database"}, "ground_state": {"method": "r²SCAN", "program": "dft", "energy_above_hull_meV_per_atom": 87, "magnetic_order": "none"}, "notes_on_the_results": {"notes": ["Every transition is moved up by 0.49 eV, which makes the least direct gap 3.17 eV, as in HSE06. The band gap in HSE06 is 3.11 eV, and without phonons nothing is absorbed between the two.", "The transition across r²SCAN's least direct gap, at the zone-boundary point k = (0.5, 0, 0.5), is allowed: its Kane energy 2|p|²/m is 1.38 eV, as a mean over polarisations (2.0 across c and 0.16 along c). Another strong transition lies only 0.05 eV higher, and isn't counted.", "The polarisations' onsets lie close together: their spread, from where one reaches 1 per μm to where all do, is 0.03 eV.", "Up to 10 eV, the mean ε₂, smoothed, has 5 peaks, of which the lowest in energy and the most prominent are 5.9 at 3.6 eV, 11 at 4.1 eV, 8.5 at 4.7 eV and 5.5 at 5.2 eV.", "Sunlight (AM1.5G) offers 1.3 mA/cm² above the band gap of 3.11 eV, of which a film 500 nm thick on a mirror, with no reflection at its front, absorbs 1.1 by direct transitions. With only the radiative loss of a perfect absorber with that gap, a film's efficiency would be 2.9%."]}, "run_times": {"this_property": ["HSE06 single point with band energies (14 atoms, 4×4×4 k-mesh, bands at 1 k-point): 63 s on 16 vCPUs (AMD EPYC).", "r²SCAN single point with independent-particle optics, 2 runs (14 atoms, 4×4×4 k-mesh): 17 s (1 k-point for the optics, 26 empty bands) and 3.8 min (54 empty bands) on 4 vCPUs (AMD EPYC).", "Together these used 33 vCPU-minutes."]}}